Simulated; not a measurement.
{"series": "Ions by the loss of H from CH₃₋ₙClₙ, in the gas", "what_changes": "the number of H ligands that Cl replaces, n", "about": "These values are gathered from the members' own records, and the series may have further members that aren't given here. A pair of members is compared in the methods that have both. The methods disagree on it if two put it in opposite orders, each by more than any stated margin, and it's otherwise too close to tell if one is within that margin. Signs are counted likewise. A percentage is null where the mean size is within the margin. Agreement between methods doesn't show that they're right.", "quantities": [{"quantity": "the threshold at 0 K of dissociative attachment, with the electron on what is lost, in eV", "methods_and_checks": ["A threshold is the least energy that an electron has to bring for the parts at rest, with no barrier or resonance calculated, and a negative one means that the step gives out energy. Single points in PySCF, in a triple-zeta basis with diffuse functions (quadruple zeta for CCSD(T)), on ωB97X-D3(BJ) structures, with a shared spin–orbit shift and, unless the value is vertical, zero-point energy. A member may never have been made. Each ion has the lowest form that any start reached. Other isomers weren't searched for, and may lie lower. Thresholds of attachment aren't checked against measurements."], "members": [{"member": "e⁻ + CH3 → CH2 + H⁻", "ωB97M-V": 3.95, "PBE0-D3(BJ)": 4.04, "r²SCAN-D4": 3.94, "B2GP-PLYP-D3(BJ)": 4.16, "CCSD(T)": 3.98}, {"member": "e⁻ + CH2Cl → CHCl + H⁻", "note": "The methods disagree on the spin of CHCl: the triplet is lower in PBE0-D3(BJ), by up to 0.04 eV. The relaxed CHCl is taken as the singlet in every method. In the reference determinant of CCSD(T), CHCl is a mixture of spins (⟨S²⟩ is 0.42, against 0.00 for a pure singlet), which makes CCSD(T) less sure.", "ωB97M-V": 3.53, "PBE0-D3(BJ)": 3.92, "r²SCAN-D4": 3.73, "B2GP-PLYP-D3(BJ)": 3.88, "CCSD(T)": 3.61}], "agreement": {"margin": 0.05, "all methods": {"on_each_member's_sign": {"agree": 2, "disagree": 0}, "on_each_pair's_order": {"agree": 1, "disagree": 0}}, "PBE0-D3(BJ) against ωB97M-V": {"on_each_member's_sign": {"agree": 2, "disagree": 0}, "on_each_pair's_order": {"agree": 1, "disagree": 0}, "mean_difference": 0.24, "mean_absolute_difference_as_percent_of_the_mean_size": 6.4, "mean_absolute_difference_in_changes_between_members_as_percent_of_their_mean_size": 71.4}, "r²SCAN-D4 against ωB97M-V": {"on_each_member's_sign": {"agree": 2, "disagree": 0}, "on_each_pair's_order": {"agree": 1, "disagree": 0}, "mean_difference": 0.095, "mean_absolute_difference_as_percent_of_the_mean_size": 2.8, "mean_absolute_difference_in_changes_between_members_as_percent_of_their_mean_size": 50.0}, "B2GP-PLYP-D3(BJ) against ωB97M-V": {"on_each_member's_sign": {"agree": 2, "disagree": 0}, "on_each_pair's_order": {"agree": 1, "disagree": 0}, "mean_difference": 0.28, "mean_absolute_difference_as_percent_of_the_mean_size": 7.5, "mean_absolute_difference_in_changes_between_members_as_percent_of_their_mean_size": 33.3}, "CCSD(T) against ωB97M-V": {"on_each_member's_sign": {"agree": 2, "disagree": 0}, "on_each_pair's_order": {"agree": 1, "disagree": 0}, "mean_difference": 0.055, "mean_absolute_difference_as_percent_of_the_mean_size": 1.5, "mean_absolute_difference_in_changes_between_members_as_percent_of_their_mean_size": 11.9}}}, {"quantity": "the threshold at 0 K of dissociative ionisation, in eV", "methods_and_checks": ["A threshold is the least energy that an electron has to bring for the parts at rest, with no barrier or resonance calculated, and a negative one means that the step gives out energy. Single points in PySCF, in a triple-zeta basis with diffuse functions (quadruple zeta for CCSD(T)), on ωB97X-D3(BJ) structures, with a shared spin–orbit shift and, unless the value is vertical, zero-point energy. A member may never have been made. Each ion has the lowest form that any start reached. Other isomers weren't searched for, and may lie lower. The check that follows covers only the members that are marked as within it. On 16 measured thresholds of dissociative ionisation (of halomethanes, three hydrides and three carbonyls), ωB97M-V is off by a mean of 0.25 eV (2.1%), which passes the limit of 3% that was set beforehand, as do its trends."], "members": [{"member": "e⁻ + CH3 → CH2⁺ + H + 2 e⁻", "ωB97M-V": 14.99, "PBE0-D3(BJ)": 15.1, "r²SCAN-D4": 15.22, "B2GP-PLYP-D3(BJ)": 14.92, "CCSD(T)": 15.04}, {"member": "e⁻ + CH2Cl → CHCl⁺ + H + 2 e⁻", "ωB97M-V": 13.44, "PBE0-D3(BJ)": 13.49, "r²SCAN-D4": 13.5, "B2GP-PLYP-D3(BJ)": 13.39, "CCSD(T)": 13.45}], "agreement": {"margin": 0.05, "all methods": {"on_each_member's_sign": {"agree": 2, "disagree": 0}, "on_each_pair's_order": {"agree": 1, "disagree": 0}}, "PBE0-D3(BJ) against ωB97M-V": {"on_each_member's_sign": {"agree": 2, "disagree": 0}, "on_each_pair's_order": {"agree": 1, "disagree": 0}, "mean_difference": 0.08, "mean_absolute_difference_as_percent_of_the_mean_size": 0.6, "mean_absolute_difference_in_changes_between_members_as_percent_of_their_mean_size": 3.9}, "r²SCAN-D4 against ωB97M-V": {"on_each_member's_sign": {"agree": 2, "disagree": 0}, "on_each_pair's_order": {"agree": 1, "disagree": 0}, "mean_difference": 0.145, "mean_absolute_difference_as_percent_of_the_mean_size": 1.0, "mean_absolute_difference_in_changes_between_members_as_percent_of_their_mean_size": 11.0}, "B2GP-PLYP-D3(BJ) against ωB97M-V": {"on_each_member's_sign": {"agree": 2, "disagree": 0}, "on_each_pair's_order": {"agree": 1, "disagree": 0}, "mean_difference": -0.06, "mean_absolute_difference_as_percent_of_the_mean_size": 0.4, "mean_absolute_difference_in_changes_between_members_as_percent_of_their_mean_size": 1.3}, "CCSD(T) against ωB97M-V": {"on_each_member's_sign": {"agree": 2, "disagree": 0}, "on_each_pair's_order": {"agree": 1, "disagree": 0}, "mean_difference": 0.03, "mean_absolute_difference_as_percent_of_the_mean_size": 0.2, "mean_absolute_difference_in_changes_between_members_as_percent_of_their_mean_size": 2.6}}}, {"quantity": "the threshold at 0 K of dissociative attachment, with the electron on what remains, in eV", "methods_and_checks": ["A threshold is the least energy that an electron has to bring for the parts at rest, with no barrier or resonance calculated, and a negative one means that the step gives out energy. Single points in PySCF, in a triple-zeta basis with diffuse functions (quadruple zeta for CCSD(T)), on ωB97X-D3(BJ) structures, with a shared spin–orbit shift and, unless the value is vertical, zero-point energy. A member may never have been made. Each ion has the lowest form that any start reached. Other isomers weren't searched for, and may lie lower. Thresholds of attachment aren't checked against measurements."], "members": [{"member": "e⁻ + CH3 → CH2⁻ + H", "ωB97M-V": 4.06, "PBE0-D3(BJ)": 4.08, "r²SCAN-D4": 4.09, "B2GP-PLYP-D3(BJ)": 4.11, "CCSD(T)": 4.07}, {"member": "e⁻ + CH2Cl → CHCl⁻ + H", "ωB97M-V": 3.13, "PBE0-D3(BJ)": 3.15, "r²SCAN-D4": 3.12, "B2GP-PLYP-D3(BJ)": 3.14, "CCSD(T)": 3.1}], "agreement": {"margin": 0.05, "all methods": {"on_each_member's_sign": {"agree": 2, "disagree": 0}, "on_each_pair's_order": {"agree": 1, "disagree": 0}}, "PBE0-D3(BJ) against ωB97M-V": {"on_each_member's_sign": {"agree": 2, "disagree": 0}, "on_each_pair's_order": {"agree": 1, "disagree": 0}, "mean_difference": 0.02, "mean_absolute_difference_as_percent_of_the_mean_size": 0.6, "mean_absolute_difference_in_changes_between_members_as_percent_of_their_mean_size": 0.0}, "r²SCAN-D4 against ωB97M-V": {"on_each_member's_sign": {"agree": 2, "disagree": 0}, "on_each_pair's_order": {"agree": 1, "disagree": 0}, "mean_difference": 0.01, "mean_absolute_difference_as_percent_of_the_mean_size": 0.6, "mean_absolute_difference_in_changes_between_members_as_percent_of_their_mean_size": 4.3}, "B2GP-PLYP-D3(BJ) against ωB97M-V": {"on_each_member's_sign": {"agree": 2, "disagree": 0}, "on_each_pair's_order": {"agree": 1, "disagree": 0}, "mean_difference": 0.03, "mean_absolute_difference_as_percent_of_the_mean_size": 0.8, "mean_absolute_difference_in_changes_between_members_as_percent_of_their_mean_size": 4.3}, "CCSD(T) against ωB97M-V": {"on_each_member's_sign": {"agree": 2, "disagree": 0}, "on_each_pair's_order": {"agree": 1, "disagree": 0}, "mean_difference": -0.01, "mean_absolute_difference_as_percent_of_the_mean_size": 0.6, "mean_absolute_difference_in_changes_between_members_as_percent_of_their_mean_size": 4.3}}}]}